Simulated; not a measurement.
{"formula": "BaAg2InSn", "space_group": "Imm2", "property": "relaxed structure and formation energy", "method": {"name": "r²SCAN", "program": "dft", "known_error": "On alloys and other crystals with few anions or none in our tests, it missed measured formation enthalpies by 0.05 eV per atom and volumes by 1.5% on average. Its competing phases and elements may have used any of our builds. Put on one zero, their energies agreed within 0.13 meV per atom in nine of ten, but about one magnetic run in fifty ended in another state."}, "notes": ["A learned potential took the relaxation's first steps, and DFT finished it. No distortion of lower symmetry was looked for, except any that an order of spins or orbitals brings, so the crystal may be unstable against one.", "The values with spin–orbit coupling rest on a further run, with no atom moved. All the others leave it out.", "The hull is built from a list of measured and predicted phases of these elements, in the same method. Most of those were relaxed by a learned potential and then loosely by DFT, which in a few left the potential's cell as it was.", "In our tests the cohesive energies of 22 transition metals missed by 0.4 eV per atom on average, and a compound carries its elements' errors in proportion.", "The states at the Fermi level are averaged over about 0.1 eV.", "A label such as Ag1 counts that element's sites, in the structure's order.", "The formation energy is relative to bcc Ba, fcc Ag, tetragonal In and grey Sn.", "Our list of phases has no other structure of this formula, so none was compared.", "r²SCAN puts grey tin, the reference for Sn, about 0.1 eV per atom too far below white tin, the metal (against the real difference in Mehl et al., arXiv:2010.07168). So a metal's formation energy can be about 0.1 eV too high for each Sn atom, as our fit to measured intermetallics also finds, with a wide scatter. That changes its energy above the hull only where elemental Sn is a competing phase."], "structure": {"cell": {"a": 4.723, "b": 4.853, "c": 11.859}, "sites": [["Ba", "2a", 0, 0, 0], ["Ag", "2a", 0, 0, 0.3784], ["Ag", "2b", 0, 0.5, 0.7353], ["In", "2b", 0, 0.5, 0.2617], ["Sn", "2a", 0, 0, 0.614]], "relaxed_in": "r²SCAN", "before_relaxation": {"source": "a calculated one from the Alexandria database", "space_group": "Imm2", "cell": {"a": 4.764, "b": 4.858, "c": 12.014}, "sites": [["Ba", "2a", 0, 0, 0], ["Ag", "2a", 0, 0, 0.3799], ["Ag", "2b", 0, 0.5, 0.7388], ["In", "2b", 0, 0.5, 0.2588], ["Sn", "2a", 0, 0, 0.6126]]}}, "values": {"formation_energy_eV_per_atom": -0.398, "energy_above_hull_meV_per_atom": 26, "cohesive_energy_eV_per_atom": 3.08, "band_gap_eV": 0.0, "states_at_fermi_level_per_eV_per_atom": 0.45, "unenhanced_sommerfeld_coefficient_mJ_per_K2_per_mol_of_atoms": 1.05, "density_g_per_cm3": 7.17, "volume_Å3_per_atom": 27.18, "magnetic_order": "none", "formation_energy_with_spin_orbit_eV_per_atom": -0.399, "band_gap_with_spin_orbit_eV": 0.0, "states_at_fermi_level_with_spin_orbit_per_eV_per_atom": 0.45, "dimensions_of_bonding": 3, "is_polar": true, "nearest_neighbours_Å": {"Ag–In": 2.79, "Ag–Sn": 2.79, "Ba–Sn": 3.65}, "neighbours": {"Ba": "4 Sn at 3.65 Å, 8 Ag (2 at 3.66, 4 at 3.68 and 2 at 3.97 Å) and 4 In (2 at 3.68 and 2 at 3.94 Å)", "Ag1": "2 In at 2.79 Å, 1 Sn at 2.79 Å, 2 Ag at 2.91 Å and 4 Ba at 3.68 Å", "Ag2": "2 Sn at 2.82 Å, 2 Ag at 2.91 Å, 4 In at 3.40 Å and 4 Ba (2 at 3.66 and 2 at 3.97 Å)", "In": "6 Ag (2 at 2.79 and 4 at 3.40 Å), 2 Sn at 2.94 Å and 4 Ba (2 at 3.68 and 2 at 3.94 Å) [distorted cuboctahedron]", "Sn": "3 Ag (1 at 2.79 and 2 at 2.82 Å), 2 In at 2.94 Å and 4 Ba at 3.65 Å"}, "lowest_mixture_of_other_formulas": [{"formula": "BaAgIn2Sn", "space_group": "I4mm", "share_of_atoms": 0.5, "formation_energy_eV_per_atom": -0.497, "structure_is_from": "OQMD"}, {"formula": "BaAgSn", "space_group": "Imm2", "share_of_atoms": 0.3, "formation_energy_eV_per_atom": -0.583, "structure_is_from": "OQMD"}, {"formula": "Ag", "share_of_atoms": 0.2}], "energy_above_that_mixture_meV_per_atom": 26}, "notes_on_the_results": {"notes": ["No lower state came from starting with parallel spins."]}, "run_times": {"relaxation_and_ground_state": ["The learned potential PET-MAD, first guess at the structure, which DFT may not use (5 atoms): 12 s on 4 vCPUs (Intel Xeon).", "r²SCAN single point, 5 runs (5 atoms): from 11 s (64 k-points, spin-polarised) to 24 s (768 k-points) on 4 vCPUs (AMD EPYC), summing to 79 s.", "r²SCAN relaxation (5 atoms, 256 k-points, 6 steps): 22 s on 4 vCPUs (AMD EPYC).", "r²SCAN single point with band energies (5 atoms, 320 k-points, bands at 258 k-points): 34 s on 4 vCPUs (AMD EPYC).", "r²SCAN single point with density of states (5 atoms, 147 k-points, 1,176-point k-mesh for the density of states): 23 s on 4 vCPUs (AMD EPYC).", "r²SCAN+SOC single point with density of states (5 atoms, 147 k-points, 1,176-point k-mesh for the density of states): 30 s on 16 vCPUs (AMD EPYC).", "Together these used 19 vCPU-minutes."]}}